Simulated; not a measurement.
{"formula": "C11H15N5OS2", "space_group": "P-1", "property": "Bader charges", "method": {"name": "r²SCAN+rVV10, with Bader's analysis of the density", "program": "our DFT code", "known_error": "In our tests on over 100 crystals, our DFT code's and VASP's mean charges of an element differed by 0.01 e in the median, and by about 0.3 e at most, in perchlorates, where our DFT code's match a calculation with all the electrons."}, "notes": ["Sites are numbered by element in the order of the structure's list, and are given only where an element's atoms differ by 0.05 e or more.", "A Bader charge is not an oxidation state: in a salt it's usually smaller, and in an alloy it also counts how the atoms share the space.", "Our own script averages the atoms' charges, and gives any maximum of the density on a bond between two like atoms of a non-metal or metalloid to those atoms.", "The remaining notes are on the crystal's structure and ground state.", "In a crystal of molecules, the gap in r²SCAN+rVV10 was typically 35 to 45% narrower than by G₀W₀ in our tests."], "values": {"mean_charges_e": {"C": 0.37, "H": 0.06, "O": -1.21, "N": -0.88, "S": 0.27}, "charges_of_unlike_sites_e": {"C1": -0.17, "C2": 1.04, "C3": -0.04, "C4": 0.06, "C5": 1.03, "C6": -0.02, "C7": 1.06, "C8": 0.4, "C9": -0.03, "C10": 0.29, "C11": 0.48, "H1": 0.03, "H2": 0.0, "H3": 0.09, "H4": 0.16, "H5": 0.06, "H6": 0.13, "H7": 0.04, "H8": 0.12, "H9": 0.0, "H10": 0.12, "H11": 0.15, "H12": 0.01, "H13": 0.01, "H14": 0.02, "H15": 0.03, "N1": -0.74, "N2": -1.26, "N3": -0.89, "N4": -0.73, "N5": -0.76, "S1": 0.22, "S2": 0.32}, "mean_basin_volumes_Å3": {"C": 8.4, "H": 6.2, "O": 17.1, "N": 14.7, "S": 25.6}}, "structure": {"cell": {"a": 8.701, "b": 9.85, "c": 9.91, "alpha": 58.38, "beta": 80.76, "gamma": 68.77}, "sites": [["C", "2i", 0.0054, 0.2051, 0.0454], ["C", "2i", 0.0645, 0.849, 0.7902], ["C", "2i", 0.0447, 0.6519, 0.7208], ["C", "2i", 0.1688, 0.7076, 0.758], ["C", "2i", 0.2061, 0.6067, 0.374], ["C", "2i", 0.2735, 0.7751, 0.6142], ["C", "2i", 0.3012, 0.4183, 0.3123], ["C", "2i", 0.2995, 0.171, 0.5858], ["C", "2i", 0.2801, 0.5586, 0.902], ["C", "2i", 0.315, 1.0042, 0.1516], ["C", "2i", 0.4544, 0.0894, 0.6843], ["H", "2i", 0.0285, 0.2441, 0.3869], ["H", "2i", -0.0401, 0.6142, 0.8168], ["H", "2i", 0.05, 0.3102, 0.0048], ["H", "2i", 0.0931, 0.7506, 0.0395], ["H", "2i", 0.1114, 0.546, 0.7019], ["H", "2i", 0.1583, 0.7294, 0.3641], ["H", "2i", 0.1966, 0.8811, 0.51], ["H", "2i", 0.192, 0.1647, 0.6598], ["H", "2i", 0.2095, 0.4951, 1.0027], ["H", "2i", 0.308, 0.1034, 0.5248], ["H", "2i", 0.3493, 0.3454, 0.2539], ["H", "2i", 0.3427, 0.6742, 0.5887], ["H", "2i", 0.3615, 0.8167, 0.6375], ["H", "2i", 0.3576, 0.599, 0.9406], ["H", "2i", 0.3606, 0.4654, 0.8706], ["O", "2i", 0.0369, 0.9968, 0.6901], ["N", "2i", 0.2132, 0.466, 0.5101], ["N", "2i", 0.2596, 0.5838, 0.2484], ["N", "2i", 0.2736, 0.3468, 0.4681], ["N", "2i", 0.3078, 0.1104, 0.196], ["N", "2i", 0.4394, 0.0553, 0.2905], ["S", "2i", 0.1654, 0.0355, 0.032], ["S", "2i", 0.5106, 0.1746, 0.7757]], "relaxed_in": "r²SCAN+rVV10", "starting_structure": "a measured one from the Crystallography Open Database"}, "ground_state": {"method": "r²SCAN+rVV10", "program": "our DFT code", "energy_above_hull_meV_per_atom": 244, "magnetic_order": "none"}, "notes_on_the_results": {"notes": ["The basins leave out 3% of the cell, where the density is under 0.001 electrons per bohr³.", "The remaining notes are on the crystal's structure and ground state.", "Its volume ends 8% smaller than in the measured structure from which it began. The calculation leaves out thermal and zero-point expansion."]}, "run_times": {"this_property": ["Our DFT code, r²SCAN+rVV10 single point with Bader charges (68 atoms, 64 k-points): 33 s on 16 vCPUs (AMD EPYC)."]}}